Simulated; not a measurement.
{"formula": "LiLaO2", "space_group": "P2_1/c", "property": "phonon spectrum", "method": {"name": "harmonic phonons by finite displacements in r²SCAN", "program": "The DFT code for the forces and phonopy 4.13 for the interpolation, with our own scripts for the force constants and sums", "known_error": "In our tests of r²SCAN on insulators without moments, the highest optical frequency at Γ, without any longitudinal shift, was typically 1.3% from the measured one (91 crystals) and the entropy at 298 K 1.2% (62), with nine in ten within about 6 and 4%, but one soft polar mode was 30% too low."}, "notes": ["The force constants are from frozen waves at 8 distinct wavevectors, on a superlattice that is at least 11 Å across.", "The LO–TO splitting is from Born charges and ε∞ found by perturbation theory with r²SCAN.", "The optical frequencies at Γ are without the shift of the longitudinal modes.", "The sums over the modes are given whether or not the crystal survives to each temperature, and leave out anharmonicity and thermal expansion.", "An instability between the calculated wavevectors could be missed, as could a weak one to a uniform strain.", "The Debye temperature is that of a Debye spectrum with the same mean frequency, and can lie far from the usual one, which rests on the sound waves.", "The dispersion's lines are in the reciprocal axes of the conventional cell, and run from Γ up to the wave that doubles the primitive cell. A point with * is interpolated, which is least sure for the lowest branches, and can make a real mode imaginary. At ζ = 0 the longitudinal modes have their shift for that direction.", "Wavevectors q are in the reciprocal axes of the conventional cell.", "The remaining notes are on the crystal's structure and ground state.", "The gap in r²SCAN is typically 20 to 30% too narrow, by our tests."], "values": {"has_imaginary_modes": false, "highest_frequency_cm-1": 653, "optical_frequencies_at_gamma_cm-1": [100, 111, 116, 121, 122, 138, 151, 153, 178, 195, 203, 224, 226, 226, 233, 234, 242, 242, 253, 266, 275, 278, 281, 308, 313, 326, 332, 334, 337, 353, 379, 404, 406, 429, 430, 445, 452, 466, 496, 503, 507, 546, 552, 559, 568], "highest_longitudinal_frequency_at_gamma_cm-1": 653, "frequencies_at_zone_boundary_cm-1": {"q = (1/2, 0, 0)": [62, 78, 92, 98, 119, 123, 129, 130, 138, 144, 161, 162, 200, 212, 226, 227, 231, 233, 237, 239, 245, 253, 256, 262, 290, 298, 311, 317, 317, 334, 342, 370, 382, 400, 408, 414, 414, 425, 435, 447, 480, 514, 515, 547, 549, 560, 566, 606], "q = (0, 1/2, 0)": [69, 69, 76, 76, 124, 124, 130, 130, 146, 146, 159, 159, 213, 213, 217, 217, 233, 233, 242, 242, 246, 246, 271, 271, 291, 291, 321, 321, 322, 322, 347, 347, 388, 388, 410, 410, 434, 434, 455, 455, 475, 475, 484, 484, 560, 560, 628, 628], "q = (1/2, 1/2, 0)": [71, 71, 96, 96, 111, 111, 147, 147, 153, 153, 162, 162, 213, 213, 221, 221, 236, 236, 240, 240, 246, 246, 274, 274, 295, 295, 310, 310, 330, 330, 350, 350, 372, 372, 414, 414, 427, 427, 434, 434, 477, 477, 508, 508, 571, 571, 602, 602], "q = (0, 0, 1/2)": [75, 75, 79, 79, 104, 104, 129, 129, 138, 138, 165, 165, 203, 203, 229, 229, 231, 231, 254, 254, 266, 266, 282, 282, 307, 307, 325, 325, 335, 335, 338, 338, 363, 363, 404, 404, 449, 449, 462, 462, 495, 495, 522, 522, 548, 548, 568, 568], "q = (0, 1/2, 1/2)": [83, 83, 94, 94, 108, 108, 124, 124, 149, 149, 157, 157, 208, 208, 223, 223, 238, 238, 247, 247, 279, 279, 291, 291, 307, 307, 329, 329, 333, 333, 352, 352, 368, 368, 399, 399, 441, 441, 445, 445, 473, 473, 478, 478, 576, 576, 599, 599], "q = (1/2, 0, 1/2)": [85, 85, 92, 92, 116, 116, 130, 130, 143, 143, 162, 162, 207, 207, 229, 229, 247, 247, 250, 250, 255, 255, 290, 290, 292, 292, 308, 308, 341, 341, 354, 354, 361, 361, 390, 390, 425, 425, 438, 438, 502, 502, 534, 534, 550, 550, 577, 577], "q = (1/2, 1/2, 1/2)": [88, 88, 100, 100, 107, 107, 116, 116, 159, 159, 170, 170, 205, 205, 231, 231, 234, 234, 260, 260, 281, 281, 291, 291, 316, 316, 326, 326, 330, 330, 332, 332, 372, 372, 378, 378, 412, 412, 445, 445, 490, 490, 492, 492, 573, 573, 591, 591]}, "dispersion_cm-1": {"(ζ, 0, 0)": {"ζ = 0": [0, 0, 0, 100, 111, 116, 121, 122, 138, 151, 153, 178, 196, 203, 226, 226, 233, 234, 239, 242, 253, 265, 275, 278, 281, 308, 313, 326, 332, 333, 337, 353, 370, 379, 406, 416, 429, 445, 452, 466, 478, 496, 507, 546, 552, 554, 568, 609], "ζ = 1/4*": [38, 47, 85, 105, 106, 112, 120, 127, 139, 150, 157, 170, 196, 209, 224, 229, 232, 234, 240, 246, 252, 257, 266, 276, 276, 288, 314, 320, 321, 334, 358, 363, 380, 384, 407, 410, 425, 432, 439, 447, 495, 504, 510, 546, 551, 557, 567, 608], "ζ = 1/2": [62, 78, 92, 98, 119, 123, 129, 130, 138, 144, 161, 162, 200, 212, 226, 227, 231, 233, 237, 239, 245, 253, 256, 262, 290, 298, 311, 317, 317, 334, 342, 370, 382, 400, 408, 414, 414, 425, 435, 447, 480, 514, 515, 547, 549, 560, 566, 606]}, "(0, ζ, 0)": {"ζ = 0": [0, 0, 0, 100, 111, 116, 121, 122, 138, 151, 153, 178, 195, 203, 224, 226, 226, 234, 242, 242, 253, 266, 275, 278, 281, 306, 308, 326, 331, 333, 337, 352, 379, 402, 404, 406, 429, 430, 452, 466, 471, 496, 503, 507, 552, 559, 568, 653], "ζ = 1/4*": [36, 43, 82, 94, 97, 120, 124, 128, 136, 153, 154, 174, 205, 206, 221, 222, 229, 231, 241, 243, 246, 264, 265, 283, 289, 297, 313, 313, 322, 331, 337, 369, 377, 398, 403, 410, 423, 440, 452, 459, 472, 488, 492, 496, 554, 556, 598, 647], "ζ = 1/2": [69, 69, 76, 76, 124, 124, 130, 130, 146, 146, 159, 159, 213, 213, 217, 217, 233, 233, 242, 242, 246, 246, 271, 271, 291, 291, 321, 321, 322, 322, 347, 347, 388, 388, 410, 410, 434, 434, 455, 455, 475, 475, 484, 484, 560, 560, 628, 628]}, "(0, 0, ζ)": {"ζ = 0": [0, 0, 0, 100, 111, 116, 121, 122, 138, 151, 153, 180, 197, 203, 225, 226, 226, 233, 238, 242, 253, 261, 275, 278, 281, 308, 313, 326, 332, 333, 337, 353, 379, 402, 406, 429, 430, 445, 452, 466, 496, 503, 507, 532, 546, 552, 568, 573], "ζ = 1/4*": [38, 43, 75, 96, 106, 108, 117, 120, 144, 151, 158, 167, 197, 225, 225, 225, 234, 234, 239, 255, 260, 264, 271, 279, 290, 300, 311, 321, 325, 330, 346, 359, 370, 390, 408, 414, 442, 442, 457, 460, 499, 504, 509, 530, 546, 551, 567, 572], "ζ = 1/2": [75, 75, 79, 79, 104, 104, 129, 129, 138, 138, 165, 165, 203, 203, 229, 229, 231, 231, 254, 254, 266, 266, 282, 282, 307, 307, 325, 325, 335, 335, 338, 338, 363, 363, 404, 404, 449, 449, 462, 462, 495, 495, 522, 522, 548, 548, 568, 568]}}, "density_of_states": {"bin_width_cm-1": 40, "percent_of_modes": [0, 3, 10, 9, 4, 12, 11, 9, 9, 7, 7, 5, 6, 3, 5, 1, 0]}, "mean_frequency_cm-1": 303, "mean_frequency_by_element_cm-1": {"Li": 404, "La": 140, "O": 334}, "debye_temperature_of_the_mean_frequency_K": 581, "widest_gap_cm-1": 12, "branch_groups": [{"branches": 12, "range_cm-1": [0, 180], "kinetic_energy_percent": {"La": 87}}, {"branches": 36, "range_cm-1": [192, 653], "kinetic_energy_percent": {"O": 64, "Li": 31}}], "zero_point_energy_meV_per_atom": 56.3, "vibrational_free_energy_meV_per_atom": {"50 K": 56, "100 K": 54, "200 K": 44, "298 K": 26, "600 K": -68, "1000 K": -250}, "vibrational_entropy_J_per_K_mol_atoms": {"50 K": 1.3, "100 K": 5.2, "200 K": 14.1, "298 K": 21.6, "600 K": 37.2, "1000 K": 49.5}, "isochoric_heat_capacity_J_per_K_mol_atoms": {"50 K": 3.0, "100 K": 8.8, "200 K": 16.9, "298 K": 20.5, "600 K": 23.7, "1000 K": 24.5}, "isochoric_specific_heat_at_298_K_J_per_g_K": 0.461, "mean_on_site_force_constant_N_per_m": {"Li": 75, "La": 207, "O": 116}, "rms_displacement_along_one_axis_at_298_K_Å": {"Li": 0.12, "La": 0.07, "O": 0.086}, "rms_displacement_along_one_axis_at_0_K_Å": {"Li": 0.085, "La": 0.032, "O": 0.06}, "rms_displacement_by_axis_at_298_K_Å": {"Li": {"a": 0.101, "b": 0.094, "c": 0.152}, "La": {"a": 0.07, "b": 0.068, "c": 0.072}, "O": {"a": 0.086, "b": 0.085, "c": 0.09}}}, "structure": {"cell": {"a": 5.858, "b": 6.205, "c": 5.891, "beta": 101.9}, "sites": [["Li", "4e", 0.167, 0.1431, 0.1948], ["La", "4e", 0.298, 0.5709, 0.1988], ["O", "4e", 0.0748, 0.6293, 0.7979], ["O", "4e", 0.4072, 0.239, 0.9857]], "relaxed_in": "r²SCAN", "starting_structure": "a calculated one from the Materials Project"}, "ground_state": {"method": "r²SCAN", "program": "dft", "energy_above_hull_meV_per_atom": 10, "magnetic_order": "none"}, "notes_on_the_results": {"notes": ["The zone's boundary is listed only where a wave doubles the cell. The softest mode there has 86% of its kinetic energy on La and 10% on O, and moves the atoms mostly along c."]}, "run_times": {"this_property": ["r²SCAN single point, 25 runs (16 atoms, 48 k-points): 13 to 20 s each on 4 vCPUs (AMD EPYC), summing to 7.7 min.", "r²SCAN single point, 84 runs (32 atoms, 24 k-points): 8 to 16 s each on 16 vCPUs, summing to 16 min.", "r²SCAN DFPT permittivity and Born charges with their ground state (16 atoms, 40 k-points, further k-points of its own for the field's response): 7 s on 16 vCPUs (AMD EPYC).", "phonopy, phonon spectrum and thermal properties from given force constants (16 atoms): 13 s on 4 vCPUs (Intel Xeon).", "phonopy, phonon density of states from given force constants (16 atoms): 6 s on 4 vCPUs (Intel Xeon).", "phonopy, phonon dispersion from given force constants (16 atoms): 1 s on 4 vCPUs (Intel Xeon).", "Together these used 4.9 vCPU-hours."]}}